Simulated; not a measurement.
{"fragment": "cyclo[CH2CH2CH2CHCHCH]", "formula": "C6H9", "face": "C54-TiSi₂(131)", "about": "Part of a network of reactions for the thermal atomic layer deposition of TiSi2 on itself. The slab was cut from the crystal at rev-vdW-DF2's lattice (a = 4.805, b = 8.267, c = 8.541 Å), and is 7.5 Å thick, with its lowest 50% of atoms held and Si and Ti outermost. In rev-vdW-DF2 its surface energy is 10% above that of the lowest face that was tried, (111), at chemical potentials midway between those of the film's equilibria with its two neighbouring solids. In rev-vdW-DF2's tests of this slab with Cl, CO and an adatom, a finer k-mesh than the energies' moved an energy of adsorption by up to 0.01 eV (0.8%), a wider cell (where the site was the same) by 0.008 eV (0.5%), and more held layers by 0.01 eV (0.7%), where the percentages are of those energies' mean size. By rev-vdW-DF2's static energies this ending would take up more Si even at the film's Si-poor limit, so a lone fragment here binds to a face that would probably be partly covered. The film is taken to be this form of the crystal, though it may grow in another, or be amorphous.", "method": "Plane-wave PAW DFT. rev-vdW-DF2 made the structures and vibrations, from starts that learned potentials proposed, and r²SCAN+rVV10, optB88-vdW and RPBE are single points on those structures. optB88-vdW is close kin to rev-vdW-DF2, so their agreement shows little, and RPBE has no dispersion, so it binds large fragments too weakly. A star marks what is adsorbed. Each fragment is alone in its cell on a clean face, where a film that grows is crowded and rough. Energies are electronic, with no zero-point energy unless they say so. The slab is Ti24Si48, with its lowest 36 atoms held, in a cell of 1.11 nm² by 25 Å, with a dipole correction. Its k-mesh is 2×2 shifted for structures and 3×3 shifted for energies, which are extrapolated from a Gaussian smearing of 0.2 eV. Each energy had a search for lower electronic states. rev-vdW-DF2's also tested for a magnet, and the other methods have spin only where it found one. Free molecules and solids were relaxed in rev-vdW-DF2 too, in cells and meshes of their own, and each method has one cutoff for them and the slab. Atoms count as bonded within 1.22 times the sum of their covalent radii plus 0.1 Å, and hollows of different stacking aren't told apart. Wavenumbers are with the slab held still, so by the reduced mass the stretch of a bond to one of its atoms is too low, by up to about half where that atom is much the lighter.", "search": "The learned potential PET-MAD relaxed 112 starts, which were made by docking it at random sites. It then tried 96 changes to the lowest. Another learned potential relaxed 144 more starts. DFT relaxed 5 of the proposed structures.", "known_errors": ["Against 9 binding energies of H, O and small molecules on Ru, Rh and Ir, derived from measurements, the mean absolute error was 0.33 eV (29% of the mean size) in rev-vdW-DF2, 0.49 (43%) in r²SCAN+rVV10, 0.33 (29%) in optB88-vdW and 0.29 (25%) in RPBE. In rev-vdW-DF2, all of them were too strong. RPBE's error is mostly that of NH₃ and two alkanes, which it binds too weakly or not at all. In rev-vdW-DF2, 7 differences between them of over 0.2 eV (0.61 on average) were 25% off, and 100% had the right sign. So rev-vdW-DF2 missed our pass mark (0.2 eV and 25%, with differences under 50% off and 85% right in sign). Trends between faces are barely tested. No measured case had a halogen, a precursor or a large ligand, or was on Mo or a compound.", "A random 75 early fragments were searched again, about three times as hard and from another seed. In rev-vdW-DF2 that found a state over 0.1 eV lower (3% of a mean formation energy) in 6 of them, by at most 0.8 eV. The larger ones among them had had about 50 to 65 starts on PET-MAD, where later ones have 112."], "first_starts_that_became_something_else_on_PET-MAD": {"[CH]1[CH]2[CH2][CH2][CH2][CH]12*": 6, "cyclo[CCHCH2CH2CH2CH]* + H*": 2}, "formation_energy_eV": {"reaction": "6 CH4(g) → cyclo[CH2CH2CH2CHCHCH]* + 7.5 H2(g)", "rev-vdW-DF2": 4.4, "r²SCAN+rVV10": 5.06, "optB88-vdW": 4.34, "RPBE": 6.41, "range": "2.07 eV, 41% of their mean size (0.72 eV without RPBE)", "signs": "agree"}, "in_rev-vdW-DF2": {"bonded": "C to 1 Ti (×2); C to 1 Si", "bonds_to_the_slab_Å": {"C1–Ti(s)": [2.56], "C3–Ti(s)": [2.61], "C14–Si(s)": [2.0]}, "own_bonds_Å": {"C1–C3": 1.37, "C3–C5": 1.51, "C5–C8": 1.53, "C8–C11": 1.53, "C1–C14": 1.49, "C11–C14": 1.54}, "bader_charge_e": -0.69, "bader_charges_e": {"C1": -0.15, "C3": -0.15, "C5": 0.04, "C8": 0.04, "C11": 0.05, "C14": -0.51}, "work_function_eV": {"clean": 4.38, "with_it": 3.78}, "d_band_centre_of_the_bonded_atoms_when_clean_eV": 0.95, "largest_move_of_a_slab_atom_Å": 0.15, "poses_and_their_eV_above_it_on_the_structures_mesh": [["C to 1 Ti (×2); C to 1 Si", 0.0], ["C to 1 Ti; C to 1 Si", 0.02], ["C to 1 Ti (×2); C to 1 Si", 0.02], ["C to 1 Si and 1 Ti; C to 1 Ti (×2); H to 1 Ti; C to 1 Si", 0.25]], "structure_Å": "C1 0.00 0.00 2.23; H2 0.65 0.88 2.18; C3 0.56 -1.22 2.51; H4 1.64 -1.28 2.68; C5 -0.26 -2.40 2.96; H6 -0.13 -2.48 4.06; H7 0.14 -3.34 2.55; C8 -1.75 -2.28 2.65; H9 -1.89 -2.56 1.57; H10 -2.34 -2.98 3.26; C11 -2.30 -0.86 2.79; H12 -2.32 -0.60 3.87; H13 -3.35 -0.82 2.45; C14 -1.47 0.21 2.07; H15 -1.74 1.21 2.45; Ti(s) 1.01 -0.71 -0.01; Si(s) -1.63 0.41 0.09"}, "run_times": ["a search for a fragment's poses with the learned potential PET-MAD (87 atoms): 993 s on 16 vCPUs (Intel Xeon).", "relaxations with a learned potential, and not DFT (87 atoms): 19 s on one shared H100.", "rev-vdW-DF2 relaxation of a slab, 6 runs (72 to 87 atoms): 31 to 380 s each on 16 vCPUs (AMD EPYC, Intel Xeon).", "rev-vdW-DF2 single point on a slab, with a search for lower electronic states, 4 runs (72 to 87 atoms): 14 to 389 s each on 16 vCPUs (AMD EPYC, Intel Xeon).", "r²SCAN+rVV10 single point on a slab, with a search for lower electronic states, 2 runs (72 to 87 atoms): 104 to 359 s each on 16 vCPUs (AMD EPYC, Intel Xeon).", "optB88-vdW single point on a slab, with a search for lower electronic states, 2 runs (72 to 87 atoms): 31 to 43 s each on 16 vCPUs (AMD EPYC).", "RPBE single point on a slab, with a search for lower electronic states, 2 runs (72 to 87 atoms): 40 to 92 s each on 16 vCPUs (Intel Xeon).", "rev-vdW-DF2 force constants of an adsorbate by finite differences in the DFT code, 3 runs (87 atoms): 486 to 1,115 s each on 16 vCPUs (AMD EPYC, Intel Xeon)."]}